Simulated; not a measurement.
{"property": "core-level binding energies and their shifts (XPS)", "surface": "hydroxylated monoclinic ZrO₂(-111), with 4.5 bridging OH per nm²", "species": "SiMe3(NMe2) ((dimethylamino)trimethylsilane), adsorbed whole. Its N is bonded to 1 Zr of the surface. Within the slab 1 Zr–O bond opened.", "structure_from": "r²SCAN+rVV10 in our DFT code relaxed it, after a search with a learned potential. It's the lowest structure found in which the adsorbate stays whole, and its reactions, which may lead lower, weren't searched for. In that functional it lies at -1.12 eV from the clean slab and the free adsorbate.", "series": ["Core levels after adsorption of trimethylsilyl compounds, Me3SiX, on hydroxylated monoclinic ZrO₂(-111), with 4.5 bridging OH per nm², changing the group X", "Core levels after adsorption of SiMe3(NMe2) on hydroxylated crystalline oxides, changing the oxide", "Core levels after adsorption of SiMe3(NMe2) on monoclinic ZrO₂(-111), changing how the surface is ended"], "slab": "The slab was cut from the bulk crystal, with 3 trilayers, of which the lowest is held. Water was split on it, at places that were sought with the learned potential PET-MAD and ranked in r²SCAN+rVV10. Its back has the same ending, which is held too. Here its cell has 27 H, 78 O, 36 Zr, Si, 5 C and N in all, on 1.33 nm², which makes 0.75 of the added species per nm². Every OH bridges two Zr, whereas half of those on the like face of HfO₂ are terminal, so the two differ in their sites as well as their cation.", "definition": "A binding energy is the energy that takes one electron out of that atom's core shell, with the other electrons relaxed and the nuclei held, as in the main line of an X-ray photoelectron spectrum (XPS). It counts from the clean face's vacuum level, with the substrate's own lines held where they are on the clean face, as spectra are aligned in practice. A measured spectrum counts from the sample's Fermi level, and so lies several eV lower, so it's the distances between the lines here, the substrate's included, that compare with one. A shift is this line less the other, so that a positive one is a higher binding energy. Its initial-state part is the change in the depth of the shell's Kohn–Sham level without a hole, and its final-state part is the rest, which is negative where the hole is better screened. Satellites, multiplets and vibrations are left out.", "method": "Plane-wave PAW DFT in VASP 6.6.1, in r²SCAN, HSE06 and PBEsol, all on that one structure, with a cutoff of 450 eV, real-space projectors, Gaussian smearing of 0.05 eV, the Γ point, and the Coulomb kernel cut off across the vacuum. The PAW files are H, O, Zr_sv, Si_GW, C and N_GW. Each energy is the difference of two self-consistent total energies, with and without the hole (ΔSCF). The hole is spherical and has no spin, and the rest of the core is frozen. The runs have no spin. The electron leaves the slab. Our own classical correction turns the thin slab, with a hole in every cell, into a thick solid with one hole. It treats the hole as a charge in a layered dielectric (after Komsa and Pasquarello, Phys. Rev. Lett. 110, 095505, 2013), whose permittivity is the slab's own answer to a field in r²SCAN. With a hole the bands' fillings are held, with few or no empty bands, so VASP's warnings of too few bands and of their order are expected. The energy is minimised until a step gains under 3 meV, or for at most 16 steps (twice, if those still gain over 30), in PBEsol from the ground state's orbitals, and then in each other functional from the last one's. That aims at the state which grows out of the ground state, though where the hole pulls an empty level down, electrons can drift into it. Charges are Bader's, from critic2, and count the hole's own. They're only a rough guide to a shift, since a hole makes its atom's basin swell, and the border between two atoms of one element moves easily. So a species' gain of Bader electrons overstates what the hole draws from the slab, most of all where its atom is bonded to the surface. A bond here is a distance within about 0.4 Å of the sum of two covalent radii.", "scale": "The calculation gives only differences, so each functional is made to match one measured line of each element, which no shift depends on: Si 2p3/2 at 107.1 eV in SiH4 gas (our estimate from the 107.3 eV that Ozaki et al., 2016 give for Si 2p, which we take for the doublet's centre); N 1s at 405.52 eV in NH3 gas (as given by Jana and Herbert, 2023); C 1s at 290.84 eV in CH4 gas (as given by Wang and Chong, 2025); Zr 3d5/2 at 178.8 eV from the Fermi level in zirconium (as given by the X-Ray Data Booklet), with HSE06 made to match r²SCAN on ZrCl4 gas instead; O 1s at 539.9 eV in H2O gas (as given by Ozaki et al., 2016). ", "known_errors": "Our lab check was on OH, water and small molecules on oxides, half of them on TiO₂. r²SCAN missed 14 measured shifts between two lines of one element in one sample by 0.30 eV on average, or 11% of their mean size (HSE06 by 0.31 eV and PBEsol by 0.29 eV), and by 1.1 at most, and had the right sign in 14 of the 14 of 0.2 eV or more. It missed 4 distances between lines of unlike elements by 0.34 eV on average, or 0.16% (HSE06 by 0.26 eV and PBEsol by 0.53 eV), and by 0.5 at most. That met our own marks. It had no case like this one, with such a species on this sort of substrate, so these values' errors may be larger. A transition metal's own line in a compound is less sure: r²SCAN missed 6 measured shifts of Ti, Cr, Fe and Co between gases by 0.45 eV on average, or 18% (HSE06 by 0.30 eV). The scale of Zr is set in a metallic crystal, and carries over to other materials less well. On such scales r²SCAN's binding energies of gases were off from measurements by -0.1 to +0.1 eV for Sn, -1.2 to -0.3 eV for Ti, -1.1 to -0.3 eV for Cr, +0.3 to +0.4 eV for Fe and +0.2 to +0.9 eV for Co (at most 0.3%), and no other element was tested. A distance between such a line and another element's has that error too, and shifts between like compounds should be surer. On the molecules by which we chose the PAW files, r²SCAN's shifts differed on average from those of all-electron PySCF, whose whole core relaxes, by 0.18 eV for Si (7%; 6 molecules; 0.11 eV in the final-state part alone), 0.04 eV for N (1%; 8 molecules; 0.02 eV in the final-state part alone), 0.05 eV for C (1%; 10 molecules; 0.03 eV in the final-state part alone), 0.05 eV for Zr (2%; 4 molecules; 0.05 eV in the final-state part alone) and 0.03 eV for O (2%; 8 molecules; 0.05 eV in the final-state part alone). In tests on a few insulators and semiconductors, a line moved by 0.03 eV on average and 0.16 at most with the holes twice as far apart, at the same coverage (21 holes, in PBEsol); by 0.03 eV on average and 0.10 at most with a thicker slab (9 holes, in PBEsol); by 0.01 eV on average and 0.08 at most with a finer k-mesh (15 holes, in PBEsol); by 0.03 eV on average and 0.13 at most with a cutoff of 600 eV and exact projectors (9 holes, in r²SCAN). Between our thin slabs of one compound, the distance of the substrate's own lines from each other varies by up to about 0.4 eV (0.7 in SrTiO₃). No shift of a surface species from a free molecule was checked against measurements, and such a one also has the error of the face's vacuum level. The lines are for this coverage, and include the field of the species in the other cells. In three PBEsol tests outside metals, a quarter of the coverage moved a line by 0.14 to 0.37 eV, or 14 to 27% of the species' change to the vacuum level. A line also depends on its structure: bonds 0.02 Å shorter moved one molecule's Hf 4f by 0.22 eV.", "substrate": {"about": "Its own lines are of a hole on one atom near the clean slab's middle, which is only 5 Å under its outermost atoms, moved by their initial-state shifts to the mean of that element's atoms there.", "binding_energy_eV": {"Zr 3d5/2": {"r²SCAN": 186.1, "HSE06": 186.12, "PBEsol": 185.78}, "O 1s": {"r²SCAN": 534.66, "HSE06": 534.63, "PBEsol": 534.83}}, "standard_deviation_of_those_atoms'_levels_in_r²SCAN_eV": {"Zr": 0.05, "O": 0.22}, "electronic_permittivity_in_the_slab's_middle_in_r²SCAN": 4.9, "change_of_the_vacuum_level_from_the_clean_face's_in_r²SCAN_eV": -0.38}, "lines": [{"line": "Si 2p3/2", "atom": "Si1", "which_is": "Si in SiMe3(NMe2), bonded to N and 3 C", "atoms_like_it_with_itself": 1, "bond_lengths_ang": {"N": [1.8], "C": [1.87, 1.88, 1.88]}, "height_over_the_clean_face's_outermost_heavy_atom_ang": 2.2, "binding_energy_eV": {"r²SCAN": 105.7, "HSE06": 105.74, "PBEsol": 105.65}, "shifts": [{"from": "free SiMe3(NMe2)'s Si bonded to N and 3 C", "eV": {"r²SCAN": -0.16, "HSE06": -0.14, "PBEsol": -0.21}, "initial-state_part_in_r²SCAN_eV": 0.91, "final-state_part_in_r²SCAN_eV": -1.07}], "in_r²SCAN": {"bader_charge_without_and_with_the_hole_e": [2.85, 2.05], "species'_gain_of_bader_electrons_with_the_hole": 0.1, "correction_for_the_hole's_images_already_included_eV": 2.84}}, {"line": "N 1s", "atom": "N2", "which_is": "N in SiMe3(NMe2), bonded to 2 C and Si, and to Zr of the surface", "atoms_like_it_with_itself": 1, "bond_lengths_ang": {"C": [1.48, 1.48], "Si": [1.8], "surface Zr": [2.65]}, "height_over_the_clean_face's_outermost_heavy_atom_ang": 1.2, "binding_energy_eV": {"r²SCAN": 403.59, "HSE06": 403.65, "PBEsol": 403.7}, "shifts": [{"from": "free SiMe3(NMe2)'s N bonded to 2 C and Si", "eV": {"r²SCAN": -0.15, "HSE06": -0.11, "PBEsol": -0.19}, "initial-state_part_in_r²SCAN_eV": 1.24, "final-state_part_in_r²SCAN_eV": -1.39}], "in_r²SCAN": {"bader_charge_without_and_with_the_hole_e": [-1.49, -1.31], "species'_gain_of_bader_electrons_with_the_hole": 0.13, "correction_for_the_hole's_images_already_included_eV": 2.71}}, {"line": "C 1s", "atom": "C3", "which_is": "C in SiMe3(NMe2), bonded to 3 H and N", "atoms_like_it_with_itself": 2, "bond_lengths_ang": {"H": [1.09, 1.09, 1.1], "N": [1.48]}, "height_over_the_clean_face's_outermost_heavy_atom_ang": 1.4, "binding_energy_eV": {"r²SCAN": 290.08, "HSE06": 290.11, "PBEsol": 290.01}, "shifts": [{"from": "free SiMe3(NMe2)'s C bonded to 3 H and N", "eV": {"r²SCAN": -1.08, "HSE06": -1.06, "PBEsol": -1.13}, "initial-state_part_in_r²SCAN_eV": 0.24, "final-state_part_in_r²SCAN_eV": -1.32}], "in_r²SCAN": {"bader_charge_without_and_with_the_hole_e": [0.23, -0.82], "species'_gain_of_bader_electrons_with_the_hole": 0.11, "correction_for_the_hole's_images_already_included_eV": 2.71}}, {"line": "C 1s", "atom": "C4", "which_is": "C in SiMe3(NMe2), bonded to 3 H and Si", "atoms_like_it_with_itself": 3, "bond_lengths_ang": {"H": [1.09, 1.09, 1.09], "Si": [1.87]}, "height_over_the_clean_face's_outermost_heavy_atom_ang": 2.1, "binding_energy_eV": {"r²SCAN": 289.23, "HSE06": 289.27, "PBEsol": 289.24}, "shifts": [{"from": "free SiMe3(NMe2)'s C bonded to 3 H and Si", "eV": {"r²SCAN": -0.44, "HSE06": -0.43, "PBEsol": -0.5}, "initial-state_part_in_r²SCAN_eV": 0.66, "final-state_part_in_r²SCAN_eV": -1.1}], "in_r²SCAN": {"bader_charge_without_and_with_the_hole_e": [-0.7, -1.4], "species'_gain_of_bader_electrons_with_the_hole": 0.09, "range_of_the_like_atoms'_initial-state_shifts_from_this_one_eV": [-0.07, 0.2], "correction_for_the_hole's_images_already_included_eV": 2.82}}, {"line": "Zr 3d5/2", "atom": "Zr5", "which_is": "surface Zr bonded to 6 O, and to N of the species", "atoms_like_it_with_itself": 1, "bond_lengths_ang": {"O": [2.04, 2.06, 2.12, 2.13, 2.22, 2.35], "species N": [2.65]}, "height_over_the_clean_face's_outermost_heavy_atom_ang": -1.5, "binding_energy_eV": {"r²SCAN": 186.03, "HSE06": 186.05, "PBEsol": 185.71}, "shifts": [{"from": "the substrate's own line", "eV": {"r²SCAN": -0.08, "HSE06": -0.07, "PBEsol": -0.08}, "initial-state_part_in_r²SCAN_eV": -0.1, "final-state_part_in_r²SCAN_eV": 0.02}], "in_r²SCAN": {"bader_charge_without_and_with_the_hole_e": [2.65, 2.68], "correction_for_the_hole's_images_already_included_eV": 2.34}}, {"line": "O 1s", "atom": "O6", "which_is": "surface O bonded to H and Zr", "atoms_like_it_with_itself": 1, "bond_lengths_ang": {"H": [0.96], "Zr": [2.05]}, "hydrogen_bonds": ["accepted from O, 1.85 Å from the H"], "height_over_the_clean_face's_outermost_heavy_atom_ang": 0.3, "binding_energy_eV": {"r²SCAN": 535.35, "HSE06": 535.3, "PBEsol": 535.42}, "shifts": [{"from": "the substrate's own line", "eV": {"r²SCAN": 0.68, "HSE06": 0.67, "PBEsol": 0.59}, "initial-state_part_in_r²SCAN_eV": -0.35, "final-state_part_in_r²SCAN_eV": 1.03}], "in_r²SCAN": {"bader_charge_without_and_with_the_hole_e": [-1.29, -0.79], "correction_for_the_hole's_images_already_included_eV": 2.47}}, {"line": "Zr 3d5/2", "atom": "Zr7", "which_is": "surface Zr bonded to 6 O", "atoms_like_it_with_itself": 1, "bond_lengths_ang": {"O": [1.97, 2.13, 2.15, 2.18, 2.19, 2.22]}, "height_over_the_clean_face's_outermost_heavy_atom_ang": -1.4, "binding_energy_eV": {"r²SCAN": 186.39, "HSE06": 186.45, "PBEsol": 186.05}, "shifts": [{"from": "the substrate's own line", "eV": {"r²SCAN": 0.29, "HSE06": 0.32, "PBEsol": 0.27}, "initial-state_part_in_r²SCAN_eV": 0.22, "final-state_part_in_r²SCAN_eV": 0.07}], "in_r²SCAN": {"bader_charge_without_and_with_the_hole_e": [2.64, 2.68], "correction_for_the_hole's_images_already_included_eV": 2.33}}], "agreement_of_the_functionals": {"shifts_whose_sign_they_agree_on": 6, "shifts_whose_sign_they_disagree_on": 0, "other_shifts_within_0.1_eV_of_zero_in_one_or_more": 1, "their_mean_span": "0.06 eV, or 15% of the shifts' mean size"}, "clean_face's_top_atoms'_binding_energies_in_r²SCAN_eV": ["O bonded to H and 2 Zr, 0.0 Å deep: 535.68", "O bonded to H and 2 Zr, 0.3 Å deep: 536.22", "Zr bonded to 7 O, 1.2 Å deep: 186.55", "O bonded to 3 Zr, 1.2 Å deep: 534.07", "Zr bonded to 6 O, 1.7 Å deep: 185.88", "O bonded to 4 Zr, 2.6 Å deep: 534.58", "Zr bonded to 7 O, 2.0 Å deep: 186.24", "O bonded to 3 Zr, 1.8 Å deep: 534.34", "O bonded to 3 Zr, 2.8 Å deep: 534.17"], "structure": {"about": "In Å, with z along the outward normal. The atoms with lines are numbered, and the rest of the species and the slab's nearest atoms follow.", "cell_ang": [[11.97, 0.0, 0.0], [-4.981, 11.115, 0.0], [0.0, 0.0, 25.0]], "atoms": ["Si1 0.00 0.00 0.00", "N2 -0.28 1.46 -1.01", "C3 -1.65 1.97 -0.77", "C4 1.80 -0.48 -0.06", "Zr5 -0.22 1.45 -3.66", "O6 -3.65 -4.07 -1.86", "Zr7 -0.39 -1.95 -3.57", "C -1.09 -1.46 -0.45", "H -0.59 -2.21 -1.07", "H -1.33 -1.99 0.47", "H -2.04 -1.17 -0.92", "H 1.92 -1.51 0.29", "H 2.41 0.15 0.59", "H 2.23 -0.40 -1.06", "C -0.42 0.39 1.79", "H -0.07 -0.44 2.41", "H -1.50 0.48 1.95", "H 0.06 1.30 2.16", "C 0.68 2.51 -0.58", "H -2.40 1.28 -1.15", "H -1.77 2.94 -1.26", "H -1.84 2.14 0.30", "H 1.70 2.17 -0.75", "H 0.57 2.76 0.48", "H 0.52 3.41 -1.16", "H -2.82 -4.12 -1.39", "H -4.51 -5.68 -2.12", "O 0.67 -2.66 -5.08", "O -0.62 3.45 -3.45", "Zr -3.46 -3.50 -3.82", "O -0.24 1.11 -5.69", "O 1.80 2.10 -3.79", "O -1.31 -3.84 -3.22", "O -1.50 -0.17 -3.14", "H 3.55 2.19 -1.80", "H 1.81 -2.29 -2.00", "O -2.23 -1.92 -4.75", "O 1.07 -0.33 -3.39", "O 1.29 -2.93 -2.50", "O -5.03 -6.43 -2.50", "O -1.81 5.08 -2.20", "O -2.38 1.93 -4.44", "O -4.48 0.82 -2.43", "O -5.46 -4.06 -3.80", "O 3.96 1.40 -2.17", "H -4.81 0.02 -2.00", "Zr -2.71 4.00 -3.89", "H -2.26 5.84 -1.80", "Zr 3.00 0.32 -3.90"]}, "run_times": ["the ground state of a slab in VASP, in PBEsol and then r²SCAN and then HSE06, with its answer to a field (148 atoms): 2,759 s on 16 vCPUs (Intel Xeon).", "a core hole of a slab in VASP, in PBEsol and then r²SCAN and then HSE06, 7 runs (148 atoms): 1,571 to 2,918 s each on 16 vCPUs (AMD EPYC, Intel Xeon)."]}